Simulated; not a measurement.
{"formula": "TlI", "space_group": "Pm-3m", "property": "refractive index and optical absorption", "method": {"name": "r²SCAN with spin–orbit coupling, by independent particles, with the shift that would give HSE06's gap without the coupling, and without excitons, local fields or phonons", "program": "dft", "known_error": "In our tests it missed 15 measured gaps of compounds of Tl, Pb or Bi by 0.4 eV on average, mostly too low, and eight refractive indices were 4% too high."}, "notes": ["Each transition is smeared by 0.1 eV, which limits how well an onset is placed.", "In our tests on five halides of Tl or Pb, HSE06's gap with the coupling was 0.4 to 1.0 eV narrower than the measured one.", "The remaining notes are on the crystal's structure and ground state.", "A real form can lie above another if it is made at high pressure or temperature. DFT can also misrank two forms, as r²SCAN puts rutile above anatase, and hcp Co above bcc.", "Without spin–orbit coupling, the gap in r²SCAN+rVV10 of a halide of Tl or Pb is typically about 10% too narrow.", "With spin–orbit coupling a gap in r²SCAN+rVV10 is usually too narrow, so it needn't be nearer the real one than the gap without."], "caution": "Some of these results are doubtful; see the notes after them.", "values": {"refractive_index_at_long_wavelengths": 2.65, "electronic_permittivity": 7.01, "refractive_index_at_589_nm": 3.02, "abbe_number": null, "onset_of_direct_absorption_at_1_per_μm_eV": 2.23, "onset_above_band_gap_eV": 0.92, "onset_of_direct_absorption_at_10_per_μm_eV": 2.82, "direct_absorption_at_589_nm_per_μm": 0, "efficiency_of_an_ideal_solar_cell_0.5_μm_thick_by_direct_absorption_percent": 9.1}, "measured": ["Measured on TlI (Cmcm): electronic permittivity 7.7 (square of refractive index, labelled sodium D line).", "Measured: refractive index 2.78 (CsCl type, at 589 nm, approximate)."], "structure": {"cell": {"a": 4.186}, "sites": [["Tl", "1a", 0, 0, 0], ["I", "1b", 0.5, 0.5, 0.5]], "relaxed_in": "r²SCAN+rVV10", "starting_structure": "a calculated one from the Materials Project"}, "ground_state": {"method": "r²SCAN+rVV10", "program": "dft", "energy_above_hull_meV_per_atom": 9, "magnetic_order": "none"}, "notes_on_the_results": {"notes": ["Every transition is moved up by 0.18 eV, which without the coupling would make the least direct gap 2.57 eV, as in HSE06. The coupling narrows r²SCAN's least direct gap by 0.39 eV, to 2.01 eV, which the shift makes 2.18 eV. It narrows r²SCAN's band gap by 0.90 eV, and the same change turns the 2.21 eV in HSE06 into 1.31 eV.", "Up to 9 eV, the mean ε₂, smoothed, has peaks of 15 at 4.2 eV, 9.8 at 5.3 eV and 4.6 at 8.7 eV.", "The index rises by 0.3557 from 656 to 486 nm, for an Abbe number of 5.7, which doesn't count, since the crystal absorbs at or near those wavelengths.", "Sunlight (AM1.5G) offers 35.6 mA/cm² above the band gap of 1.31 eV, of which a film 500 nm thick on a mirror, with no reflection at its front, absorbs 10.1 by direct transitions. With only the radiative loss of a perfect absorber with that gap, a film's efficiency would be 9.1%. With so indirect a gap a real film also absorbs with a phonon's help, as silicon does, and could be far more efficient.", "Without the coupling, by the same functional and shift, absorption would reach 1 per μm at 2.65 eV, which is 0.44 eV above its band gap of 2.21 eV; the index at 589 nm would be 2.80; a film's efficiency would be 7.9%.", "The remaining notes are on the crystal's structure and ground state.", "The crystal lies 9 meV per atom above another structure of this formula, a measured one (COD 9008981) in space group Cmcm."]}, "run_times": {"this_property": ["r²SCAN single point, 2 runs (2 atoms): 2 s (128 k-points) and 3 s (500 k-points) on 4 vCPUs.", "r²SCAN single point with band energies, 3 runs (2 atoms, 128 k-points): from 3 s (bands at 50 k-points) to 4 s (bands at 7 k-points) on 4 vCPUs, summing to 11 s.", "HSE06 single point with band energies (2 atoms, 128 k-points, bands at 2 k-points): 7 s on 16 vCPUs (AMD EPYC).", "r²SCAN+SOC single point with band energies (2 atoms, 128 k-points, with a search for the band edges over many further k-points): 7 s on 4 vCPUs (AMD EPYC).", "r²SCAN+SOC single point with independent-particle optics (2 atoms, 256 k-points, 55,296-point k-mesh for the optics, 28 empty bands): 3.0 min on 16 vCPUs (AMD EPYC).", "r²SCAN single point with independent-particle optics, 2 runs (2 atoms, 256 k-points, 14 empty bands): 5 s and 1.7 min (55,296-point k-mesh for the optics) on 4 vCPUs (AMD EPYC).", "Together these used 59 vCPU-minutes."]}}